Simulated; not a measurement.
{"title": "A matched pair for the selective deposition of Mo: MoOCl₄, with no inhibitor, on F-covered TiN and on SiO₂", "precursor": "MoOCl₄ [tetrachlorooxomolybdenum]", "co-reactant": "H₂ [hydrogen]", "series": ["Selective deposition: MoOCl₄ [tetrachlorooxomolybdenum], with no inhibitor, on two surfaces. The first is each member in turn, and the second is amorphous SiO₂ with 4.1 OH per nm²", "Selective deposition: each precursor, with no inhibitor, on two surfaces. The first is TiN(111), with a full layer of F in the places of the next N, and the second is amorphous SiO₂ with 4.1 OH per nm²"], "method": "Plane-wave PAW DFT, on periodic slabs. Learned potentials quenched any glass and proposed the poses and paths, and r²SCAN+rVV10 refined the lowest, so it gives the structures, bond lengths and charges. The other functionals' energies are single points on those structures, with hybrids only where the slab has a gap. A lower pose or path may exist, and only a few sorts of first reaction were searched.", "known_errors": "Such calculations failed our test of whether they predict a measured selectivity. A kinetic rule, which we fixed beforehand, turned their energies into a call of growth on one surface, on the other, or with no selectivity. It was right for 22 of 50 published cases (44%), where always saying “no selectivity” is right for 25. Of the 25 selective cases it got 6 and had 3 backwards, and it called 9 of the other 25 selective. Where all the functionals agreed it was right for 19 of 38. On 24 further cases it got 11, as does that same guess. This tests the slabs, the energies and that rule together, and says nothing of any one energy's accuracy. The simpler comparisons of rates that are given here weren't tested themselves, and neither they nor the methods' agreement should be read as a forecast of whether or where a film grows. Each surface is one small, ideal patch, which is taken to stay as it is. A rate is that of the most reactive site that was found, however scarce, so a face with few such sites can seem as reactive as one with many. Steps, grain boundaries, dirt, later reactions, the precursor's decomposition in the gas and the growth of nuclei are left out, so a ratio of first steps' rates isn't a film's selectivity. This method's transition states missed our check against measurements: r²SCAN+rVV10 put 18 of 19, mostly of small molecules on silicon and metals, lower against the gas than experiments do, and was off by 0.38 eV on average (76% of their mean size, or 3.7 decades in a rate at 250 °C), and rev-vdW-DF2 by 0.30 eV (59%). A second check judged r²SCAN+rVV10's mean errors by pass marks that we fixed beforehand. Its measurements are mostly of small molecules, and its desorptions mostly of weakly bound ones, near 200 K. The 55 free-energy barriers to desorption from metals were 22% off, mostly too high, which passes, but is no better than guessing one value for all (rev-vdW-DF2 was 30% off, mostly too low, and misses). Without Au and Ag r²SCAN+rVV10's error is 32%, which would miss. The 31 on bare oxides and graphite were 18% off, which passes (rev-vdW-DF2 was 29% off, and misses). The 20 prefactors of desorption were 1.5 decades off, mostly too high, which only just passes, but is no better than guessing one value for all. The 16 free-energy barriers to a first reaction on metals were 26% off, mostly too low, which misses (rev-vdW-DF2 was 26% off, mostly too low, and misses). The 14 free-energy barriers to a layer's decomposition on metals were 51% off, mostly too high, which misses, and is no better than guessing one value for all (rev-vdW-DF2 was 50% off, and misses). The worst was four times too high, in a perfect layer that left its fragments no free site, and 3 more layers gave no value. The 10 chances that a precursor reacts at a collision were 4.2 decades off, too high in 8, which misses, and is no better than guessing one value for all (rev-vdW-DF2 was 4.0 decades off, too high in 8, and misses). About half of those references are our estimates from the dose that saturates a face, whereas the calculation is for its best site. The 12 chances that H₂ or CH₄ reacts at a collision with a metal were 1.6 decades off, too high in 12, which passes (rev-vdW-DF2 was 1.0 decades off, too high in 10, and passes). The 43 full layers' densities were 27% off, which misses. On metals the outcome was right for 42 of 43 molecules that react on heating, and 18 of 27 that leave whole, which misses. Another 5 of its slowest cases hadn't ended. No rate was checked for a precursor of Mo, Ru or Hf, on a native oxide, or for any precursor on a layer. The SiO₂ slab isn't in its lowest form. The values here count from the slab as it was prepared, unless they say otherwise.", "definitions": "Energies are electronic ones, in eV, with no zero-point term. A binding energy, a top and a reaction energy count from the surface and the molecule apart, and are negative where they lie lower. A reaction's top is its highest saddle, or what stands in for one, and its products may lie higher still. Its barrier is that top above the whole molecule's bound state, as it's given. No barrier was searched between that state and the gas or a path's start, so the desorption barrier is taken as the binding's size. A reaction's values are those of the site where its path was followed, and its product may lie lower at another. A table of the fastest reaction's rates takes each method's own fastest at each temperature. A star marks what is bound to the surface, and ·H a molecule or ligand that has taken up a hydrogen.", "rates": {"about": "Rates are by transition-state theory, from each named method's energies on r²SCAN+rVV10's structures, with a value for each temperature. The spread is the range of the methods' logarithms. rev-vdW-DF2 and optB88-vdW are close kin, so their agreement shows little. Gases are ideal, with their translation, rigid rotation, symmetry number and spin. Calculated vibrations are r²SCAN+rVV10's harmonic ones, of the whole molecule and of the surface's light atoms that it engages. A small imaginary one counts as real, and any under 50 cm⁻¹ is raised to that. Estimated vibrations come from a rule of ours, which turns a gas's rigid motions into soft vibrations and is fitted to calculated ones, so their prefactors are only typical ones. On 919 calculated states, most of them outside that fit, it misses the free energy's thermal part by 12% on average (about 13-fold in a rate at 280 °C), and by far more with bulky ligands, so it's shifted to match a like calculated state where there is one. Where H₂ meets a precursor's fragment, the estimate for a top or an added product is instead the median of the like calculated ones, which misses those by 7% on average. Every site is taken to cover 0.2 nm², to match the calculated one, to ignore its neighbours and to trap each molecule that strikes it while it's empty. Desorption follows from that by detailed balance. “At once” marks a constant over kT/h, about 10¹³ s⁻¹, where this theory fails and no spread is given. A reaction's rate is how fast an unreacted site is converted for good, if that were its only reaction. A product can fall back until its by-product leaves, or until a further step uses it up, which is assumed to take a second. Only the time that a site spends unreacted is counted, so a rate can exceed that step's. The rate includes the wait for a molecule, so it can't exceed the collisions, and methods that all reach that limit may still differ on the barrier. Tunnelling, other conformers and a weakly bound molecule's free gliding are left out, so the spread isn't the whole error. These are single steps on an ideal face, and not rates of growth.", "celsius": [250, 400, 550], "pressures_Pa": {"precursor": 10, "co-reactant": 100}}, "surfaces": {"F-covered TiN": {"is": "TiN(111), with a full layer of F in the places of the next N", "note": "The full, ordered layer is an idealised ending.", "work_function_eV": {"r²SCAN+rVV10": 4.31}}, "SiO₂": {"is": "amorphous SiO₂ with 4.1 OH per nm²", "note": "This is one patch of 1.5 nm² of one glass, whose sites differ from each other and from other patches'. It has strained small rings, and hollows about 5 Å deep.", "slab's_band_edges_from_the_vacuum_eV": {"r²SCAN+rVV10": {"highest_filled": -8.15, "lowest_empty": -1.93}, "HSE06-D3(BJ)": {"highest_filled": -9.09, "lowest_empty": -1.75}}}}, "precursor_on_the_clean_surfaces": {"F-covered TiN": {"cell": "0.93 nm², 108 atoms before the gas, 3×3 k-points and 570 eV", "doubts": ["Some of these results are doubtful; see the notes after them."], "whole_molecule": {"held_by": "2 bonds between its O and the face's Ti and 1 bond between its Cl and the face's Ti", "shortest_distances_Å": {"its O to the face's Ti": 1.86, "its Cl to the face's Ti": 2.25}, "its_most_stretched_bond": "Mo–O, by 18%", "bader_charge_of_the_bound_molecule_e": -1.4, "binding_energy_eV": {"r²SCAN+rVV10": -1.32, "rev-vdW-DF2": -0.52, "optB88-vdW": -0.9, "spread": "0.80 eV (61%)"}, "vibrations": "calculated", "desorption": {"log10_prefactor_per_second_at_400_C": 17.5, "log10_rate_constant_per_second": {"r²SCAN+rVV10": [6.1, 8.7, 10.3], "rev-vdW-DF2": ["at once", "at once", "at once"], "optB88-vdW": [10.1, 11.8, 12.8]}}}, "fastest_reaction_by_r²SCAN+rVV10_at_400_C": {"equation": "MoOCl₄ → MoCl₄* + O*, in which further bonds part too", "doubts": ["Some of these results are doubtful; see the notes after them."], "sort": "insertion of its Mo=O into the face's bond to F", "lengths_at_its_top_Å": {"F–Ti, parting": 2.06, "Mo–F, forming": 3.14, "O–Ti, forming": 2.01}, "bader_charge_of_the_gas's_atoms_at_its_end_e": -1.83, "barrier_eV": {"r²SCAN+rVV10": 0.27, "rev-vdW-DF2": 0.39, "optB88-vdW": 0.36, "spread": "0.12 eV (44%)"}, "top_eV": {"r²SCAN+rVV10": -1.05, "rev-vdW-DF2": -0.12, "optB88-vdW": -0.55, "spread": "0.93 eV (89%)"}, "reaction_energy_eV": {"r²SCAN+rVV10": -2.76, "rev-vdW-DF2": -1.72, "optB88-vdW": -2.13, "spread": "1.04 eV (38%)"}, "vibrations": "calculated", "log10_prefactor_per_second_at_400_C": 12.6, "notes_on_the_results": {"doubts": ["Its saddle is very loose, or another motion's.", "Bonds other than its own changed too, and the energies include that.", "Its reaction energy is that of a lower form of the product, to which no way was calculated."]}}, "log10_rate_of_the_fastest_reaction_per_site_per_second": {"r²SCAN+rVV10": [4.2, 4.1, 3.8], "rev-vdW-DF2": [-0.9, -1.1, -1.1], "optB88-vdW": [3.2, 2.1, 1.6], "spread": [5.1, 5.2, 4.9]}, "other_reactions": [{"equation": "F* + MoOCl₄ → Cl* + MoOFCl₃", "doubts": ["Its rate, and any one energy for its whole equation, let the by-product leave as the product takes its settled form, which has more bonds to the face. No barrier to that was searched for, so the rate is an upper limit.", "Some of these results are doubtful; see the notes after them."], "r²SCAN+rVV10": {"top_eV": -0.94, "reaction_energy_with_the_by_product_in_the_gas_eV": -0.28}, "notes_on_the_results": {"doubts": ["Its saddle is very loose, or another motion's."]}}], "notes_on_the_results": {"doubts": ["The face has rearranged under the bound molecule, in that 3 of its Ti–N and 1 of its Ti–F bonds parted. The binding includes that, and no barrier to it was searched for."]}}, "SiO₂": {"cell": "1.45 nm², 101 atoms before the gas, 1×1 k-points and 540 eV", "whole_molecule": {"held_by": "1 bond between its Mo and the face's O and 1 hydrogen bond between its Cl and the face's H", "shortest_distances_Å": {"its Mo to the face's O": 2.42, "its Cl to the face's H": 2.36}, "its_most_stretched_bond": "Mo–Cl, by 4%", "bader_charge_of_the_bound_molecule_e": -0.02, "binding_energy_eV": {"r²SCAN+rVV10": -0.96, "rev-vdW-DF2": -0.78, "optB88-vdW": -0.95, "HSE06-D3(BJ)": -0.97, "ωB97M-V": -0.99, "spread": "0.21 eV (22%)"}, "vibrations": "calculated", "desorption": {"log10_prefactor_per_second_at_400_C": 17.2, "log10_rate_constant_per_second": {"r²SCAN+rVV10": [9.2, 11.0, 12.1], "rev-vdW-DF2": [10.9, 12.3, 13.2], "optB88-vdW": [9.3, 11.0, 12.1], "HSE06-D3(BJ)": [9.0, 10.9, 12.0], "ωB97M-V": [8.9, 10.7, 11.9], "spread": [2.0, 1.6, 1.3]}}}, "fastest_reaction_by_r²SCAN+rVV10_at_400_C": {"equation": "O–H* + MoOCl₄ → O–MoOCl₃* + HCl", "doubts": ["Some of these results are doubtful; see the notes after them."], "sort": "exchange of its Cl with the face's O–H", "lengths_at_its_top_Å": {"O–Mo, forming": 3.18}, "barrier_eV": {"r²SCAN+rVV10": 0.66, "rev-vdW-DF2": 0.58, "optB88-vdW": 0.61, "HSE06-D3(BJ)": 0.63, "ωB97M-V": 0.68, "spread": "0.10 eV (15%)"}, "top_eV": {"r²SCAN+rVV10": -0.3, "rev-vdW-DF2": -0.2, "optB88-vdW": -0.33, "HSE06-D3(BJ)": -0.34, "ωB97M-V": -0.31, "spread": "0.14 eV (47%)"}, "reaction_energy_with_the_by_product_in_the_gas_eV": {"r²SCAN+rVV10": 0.03, "rev-vdW-DF2": 0.08, "optB88-vdW": -0.03, "HSE06-D3(BJ)": -0.04, "ωB97M-V": -0.06, "spread": "0.14 eV"}, "the_same_with_the_product_settled_to_a_lower_form_which_the_rates_do_not_use_eV": {"r²SCAN+rVV10": -0.5, "rev-vdW-DF2": -0.35, "optB88-vdW": -0.5, "HSE06-D3(BJ)": -0.54, "ωB97M-V": -0.63, "spread": "0.28 eV (56%)"}, "desorption_barrier_of_the_by_product_eV": {"r²SCAN+rVV10": 0.5, "rev-vdW-DF2": 0.4, "optB88-vdW": 0.44, "HSE06-D3(BJ)": 0.42, "ωB97M-V": 0.36, "spread": "0.14 eV (28%)"}, "vibrations": "calculated", "log10_prefactor_per_second_at_400_C": 13.0, "notes_on_the_results": {"doubts": ["Its top is that of an earlier step, on the one way that DFT traced back from its path's start, and another way might be lower."]}}, "log10_rate_of_the_fastest_reaction_per_site_per_second": {"r²SCAN+rVV10": [1.4, 1.0, 0.8], "rev-vdW-DF2": [0.5, 0.3, 0.2], "optB88-vdW": [1.8, 1.3, 1.0], "HSE06-D3(BJ)": [1.9, 1.4, 1.1], "ωB97M-V": [1.6, 1.1, 0.9], "spread": [1.4, 1.1, 0.9]}, "other_reactions": [{"equation": "O–H* + MoOCl₄ → O–MoCl₄(OH)*", "doubts": ["Some of these results are doubtful; see the notes after them."], "r²SCAN+rVV10": {"top_eV": -0.11, "reaction_energy_eV": -0.13}, "notes_on_the_results": {"doubts": ["At 400 °C its product mostly falls back.", "Its product is only a shoulder just past the saddle, and no settled form of it was found."]}}]}}, "co_reactant_on_the_clean_surface": {"F-covered TiN": {"cell": "0.93 nm², 108 atoms before the gas, 3×3 k-points and 570 eV", "whole_molecule": {"held_by": "no bond or hydrogen bond, going by distances", "shortest_distances_Å": {"its H to the face's F": 2.83}, "bader_charge_of_the_bound_molecule_e": 0.01, "binding_energy_eV": {"r²SCAN+rVV10": -0.04, "rev-vdW-DF2": -0.05, "optB88-vdW": -0.07, "spread": "0.03 eV"}, "vibrations": "calculated", "desorption": {"log10_prefactor_per_second_at_400_C": 11.1, "log10_rate_constant_per_second": {"r²SCAN+rVV10": [11.8, 11.7, 11.6], "rev-vdW-DF2": [11.8, 11.6, 11.5], "optB88-vdW": [11.6, 11.5, 11.4], "spread": [0.2, 0.2, 0.2]}}}, "fastest_reaction_by_r²SCAN+rVV10_at_400_C": {"equation": "F* + H₂ → H* + HF", "sort": "condensation of its H–H with the face's F", "lengths_at_its_top_Å": {"H–H, parting": 0.93, "H–F, forming": 1.21, "H–Ti, forming": 2.0}, "barrier_eV": {"r²SCAN+rVV10": 1.8, "rev-vdW-DF2": 1.88, "optB88-vdW": 1.95, "spread": "0.15 eV (8%)"}, "top_eV": {"r²SCAN+rVV10": 1.75, "rev-vdW-DF2": 1.84, "optB88-vdW": 1.88, "spread": "0.13 eV (7%)"}, "reaction_energy_with_the_by_product_in_the_gas_eV": {"r²SCAN+rVV10": 1.61, "rev-vdW-DF2": 1.5, "optB88-vdW": 1.61, "spread": "0.11 eV (7%)"}, "desorption_barrier_of_the_by_product_eV": "The products lie under 0.1 eV higher apart than where the path ended, which may be a strained state.", "vibrations": "calculated", "log10_prefactor_per_second_at_400_C": 8.7}, "log10_rate_of_the_fastest_reaction_per_site_per_second": {"r²SCAN+rVV10": [-13.8, -9.9, -7.5], "rev-vdW-DF2": [-14.5, -10.5, -8.0], "optB88-vdW": [-15.0, -10.9, -8.3], "spread": [1.2, 1.0, 0.8]}}}, "co_reactant_on_what_the_precursor_leaves_at_250_C": {"SiO₂": {"the_fragment": "It's the product of O–H* + MoOCl₄ → O–MoOCl₃* + HCl. The fragment is taken as given. By r²SCAN+rVV10 at 250 °C and 10 Pa it forms at 10^1.4 s⁻¹ for each site. That first reaction has doubts of its own. An atom that is called the face's may be the fragment's.", "cell": "1.45 nm², 105 atoms before the gas, 1×1 k-points and 540 eV", "whole_molecule": {"held_by": "no bond or hydrogen bond, going by distances", "shortest_distances_Å": {"its H to the face's Cl": 3.47}, "bader_charge_of_the_bound_molecule_e": 0.0, "binding_energy_eV": {"r²SCAN+rVV10": -0.02, "rev-vdW-DF2": -0.02, "optB88-vdW": -0.03, "HSE06-D3(BJ)": -0.04, "ωB97M-V": -0.03, "spread": "0.02 eV"}, "vibrations": "calculated", "desorption": {"log10_prefactor_per_second_at_400_C": 11.1, "log10_rate_constant_per_second": {"r²SCAN+rVV10": [12.0, 11.8, 11.6], "rev-vdW-DF2": [11.9, 11.8, 11.6], "optB88-vdW": [11.9, 11.7, 11.6], "HSE06-D3(BJ)": [11.8, 11.7, 11.5], "ωB97M-V": [11.9, 11.7, 11.6], "spread": [0.2, 0.1, 0.1]}}}, "fastest_reaction_by_r²SCAN+rVV10_at_400_C": {"equation": "MoOCl₃* + H₂ → MoHOCl₂* + HCl", "sort": "transfer of its hydrogen to the fragment's Cl", "lengths_at_its_top_Å": {"H–H, parting": 0.79, "H–Cl, forming": 2.05, "Mo–H, forming": 2.06}, "barrier_eV": {"r²SCAN+rVV10": 1.24, "rev-vdW-DF2": 1.26, "optB88-vdW": 1.28, "HSE06-D3(BJ)": 1.26, "ωB97M-V": 1.21, "spread": "0.07 eV (6%)"}, "top_eV": {"r²SCAN+rVV10": 1.21, "rev-vdW-DF2": 1.24, "optB88-vdW": 1.25, "HSE06-D3(BJ)": 1.22, "ωB97M-V": 1.18, "spread": "0.07 eV (6%)"}, "reaction_energy_with_the_by_product_in_the_gas_eV": {"r²SCAN+rVV10": 1.04, "rev-vdW-DF2": 1.02, "optB88-vdW": 1.09, "HSE06-D3(BJ)": 0.84, "ωB97M-V": 0.74, "spread": "0.35 eV (34%)"}, "desorption_barrier_of_the_by_product_eV": {"r²SCAN+rVV10": 0.39, "rev-vdW-DF2": 0.35, "optB88-vdW": 0.45, "HSE06-D3(BJ)": 0.42, "ωB97M-V": 0.39, "spread": "0.10 eV (26%)"}, "vibrations": "calculated", "log10_prefactor_per_second_at_400_C": 8.9}, "log10_rate_of_the_fastest_reaction_per_site_per_second": {"r²SCAN+rVV10": [-8.8, -6.0, -4.2], "rev-vdW-DF2": [-9.0, -6.2, -4.3], "optB88-vdW": [-9.1, -6.2, -4.4], "HSE06-D3(BJ)": [-8.8, -6.0, -4.2], "ωB97M-V": [-8.5, -5.8, -4.0], "spread": [0.6, 0.4, 0.4]}, "other_reactions": [{"equation": "MoOCl₃* + H₂ → MoHCl₃(OH)*", "r²SCAN+rVV10": {"top_eV": 2.19, "reaction_energy_eV": 1.09}, "notes_on_the_results": {"doubts": ["At 400 °C its product mostly falls back."]}}]}}, "comparison": {"about": "These are calculated steps on ideal slabs, and no forecast of whether or where a film grows, even where the methods agree. A rule that we built on such steps called 22 of 50 published cases of selective deposition rightly (44%), where always saying “no selectivity” gets 25. What follows comes from the same states as the rates above. The precursor's uptake is how often an empty site gains it for at least a second. Where the bound molecule stays that long, every collision is assumed to count, less any that a calculated saddle before that state turns back. Otherwise it's the collisions times the chance of its likeliest reaction that leaves its central atom there. It has a range where a product can fall back or carry that atom off, or where the whole molecule, if it ignored its neighbours, would fill most sites but leaves within a second, as the further step that uses that state up takes a second or no time. Where r²SCAN+rVV10 has a by-product leave within that second, its calculated exit is the further step, and gives no range.", "log10_of_the_precursor's_uptake_on_F-covered TiN_over_that_on_SiO₂": {"r²SCAN+rVV10": [2.7, 3.1, 2.6], "rev-vdW-DF2": [-1.4, -1.4, "-3.1 to -1.1"], "optB88-vdW": [1.4, 0.7, "-1.4 to 0.7"], "spread": [4.1, 4.5, 5.7]}, "at_400_C": "By r²SCAN+rVV10, on F-covered TiN the precursor is taken up by reacting (MoOCl₄ → MoCl₄* + O*, in which further bonds part too), at about 10^4 s⁻¹. On F-covered TiN the precursor also reacts and leaves again (F* + MoOCl₄ → Cl* + MoOFCl₃), at about 10^4 s⁻¹, which doesn't deposit its central atom but changes the face. On SiO₂ the precursor is taken up by reacting (O–H* + MoOCl₄ → O–MoOCl₃* + HCl), at about 10^1 s⁻¹. On SiO₂ that reaction may have an easier way than the one that is given, so the rate may be too low. Its calculated uptake is at least tenfold faster on F-covered TiN by r²SCAN+rVV10, but at least tenfold faster on SiO₂ by rev-vdW-DF2, but within tenfold on the two by optB88-vdW. It's over 1 s⁻¹ on both by r²SCAN+rVV10 and optB88-vdW."}, "run_times": {"about": "Measured hours of all the calculations that this pair draws on, most of which other records share. A card is a GPU.", "programs": ["dft", "dft", "PET-MAD-S 1.6.0", "simple-dftd3 1.7"], "r²SCAN+rVV10": {"core_hours": 1819.91}, "rev-vdW-DF2": {"core_hours": 62.11}, "optB88-vdW": {"core_hours": 56.04}, "HSE06-D3(BJ)": {"core_hours": 8.16, "card_hours": 0.06}, "ωB97M-V": {"core_hours": 15.48, "card_hours": 0.13}, "searches, and other runs": {"core_hours": 261.09, "card_hours": 0.1}}}